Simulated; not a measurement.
{"property": "core-level binding energies and their shifts (XPS)", "surface": "hydroxylated monoclinic ZrO₂(-111), with 4.5 bridging OH per nm²", "species": "What this step leaves on the surface.", "step": "Co-reactant's ligand exchange, on hydroxylated monoclinic ZrO₂(-111), with 4.5 bridging OH per nm²: first Zr(NMe₂)₄ binds at O–H and loses NMe₂ as HNMe₂; then the grafted group loses NMe₂ as HNMe₂ to another O–H; and in this step H₂O replaces the grafted group's NMe₂ with OH, releasing HNMe₂", "equation": "(O)₂Zr(NMe₂)₂* + H₂O → (O)₂Zr(NMe₂)(OH)* + HNMe₂", "notation": "A star marks what is bound to the surface. The atoms before a grafted atom count the surface's hydrogens that its ligands have taken, and it may be bonded to more. NMe₂ is dimethylamido.", "molecules": ["Zr(NMe₂)₄, tetrakis(dimethylamido)zirconium (TDMAZ)", "H₂O, water", "HNMe₂, dimethylamine"], "structure_from": "r²SCAN+rVV10 in our DFT code relaxed it, after a search with a learned potential. Nothing here shows that the step occurs, and the product may have lower forms.", "series": ["Core levels after a step on several surfaces: first Zr(NMe₂)₄ binds at X–H and loses NMe₂ as HNMe₂; then the grafted group loses NMe₂ as HNMe₂ to another X–H; and in this step H₂O replaces the grafted group's NMe₂ with OH, releasing HNMe₂, changing the surface", "Core levels after a step on hydroxylated monoclinic ZrO₂(-111), with 4.5 bridging OH per nm²: first ZrL₄ binds at O–H and loses L as HL; then the grafted group loses L as HL to another O–H; and in this step H₂O replaces the grafted group's L with OH, releasing HL, changing the ligand L", "Core levels after a step on hydroxylated monoclinic ZrO₂(-111), with 4.5 bridging OH per nm²: first a precursor of Zr binds at O–H and loses NMe₂ as HNMe₂; then the grafted group loses NMe₂ as HNMe₂ to another O–H; and in this step H₂O replaces the grafted group's NMe₂ with OH, releasing HNMe₂, changing the rest of the precursor", "Core levels after a step on hydroxylated monoclinic ZrO₂(-111), with 4.5 bridging OH per nm²: H₂O replaces one NMe₂ of grafted Zr(NMe₂)₄, changing the number of ligands lost to the surface before"], "slab": "The slab was cut from the bulk crystal, with 3 trilayers, of which the lowest is held. Water was split on it, at places that were sought with the learned potential PET-MAD and ranked in r²SCAN+rVV10. Its back has the same ending, which is held too. Here its cell has 79 O, 37 Zr, 17 H, 2 C and N in all, on 1.33 nm², which makes 0.75 of the added species per nm². Every OH bridges two Zr, whereas half of those on the like face of HfO₂ are terminal, so the two differ in their sites as well as their cation.", "definition": "A binding energy is the energy that takes one electron out of that atom's core shell, with the other electrons relaxed and the nuclei held, as in the main line of an X-ray photoelectron spectrum (XPS). It counts from the clean face's vacuum level, with the substrate's own lines held where they are on the clean face, as spectra are aligned in practice. A measured spectrum counts from the sample's Fermi level, and so lies several eV lower, so it's the distances between the lines here, the substrate's included, that compare with one. A shift is this line less the other, so that a positive one is a higher binding energy. Its initial-state part is the change in the depth of the shell's Kohn–Sham level without a hole, and its final-state part is the rest, which is negative where the hole is better screened. Satellites, multiplets and vibrations are left out.", "method": "Plane-wave PAW DFT in VASP 6.6.1, in r²SCAN, HSE06 and PBEsol, all on that one structure, with a cutoff of 450 eV, real-space projectors, Gaussian smearing of 0.05 eV, the Γ point, and the Coulomb kernel cut off across the vacuum. The PAW files are O, Zr_sv, H, C and N_GW. Each energy is the difference of two self-consistent total energies, with and without the hole (ΔSCF). The hole is spherical and has no spin, and the rest of the core is frozen. The runs have no spin. The electron leaves the slab. Our own classical correction turns the thin slab, with a hole in every cell, into a thick solid with one hole. It treats the hole as a charge in a layered dielectric (after Komsa and Pasquarello, Phys. Rev. Lett. 110, 095505, 2013), whose permittivity is the slab's own answer to a field in r²SCAN. With a hole the bands' fillings are held, with few or no empty bands, so VASP's warnings of too few bands and of their order are expected. The energy is minimised until a step gains under 3 meV, or for at most 16 steps (twice, if those still gain over 30), in PBEsol from the ground state's orbitals, and then in each other functional from the last one's. That aims at the state which grows out of the ground state, though where the hole pulls an empty level down, electrons can drift into it. Charges are Bader's, from critic2, and count the hole's own. They're only a rough guide to a shift, since a hole makes its atom's basin swell, and the border between two atoms of one element moves easily. So a species' gain of Bader electrons overstates what the hole draws from the slab, most of all where its atom is bonded to the surface. A bond here is a distance within about 0.4 Å of the sum of two covalent radii.", "scale": "The calculation gives only differences, so each functional is made to match one measured line of each element, which no shift depends on: Zr 3d5/2 at 178.8 eV from the Fermi level in zirconium (as given by the X-Ray Data Booklet), with HSE06 made to match r²SCAN on ZrCl4 gas instead; N 1s at 405.52 eV in NH3 gas (as given by Jana and Herbert, 2023); O 1s at 539.9 eV in H2O gas (as given by Ozaki et al., 2016); C 1s at 290.84 eV in CH4 gas (as given by Wang and Chong, 2025). ", "known_errors": "Our lab check was on OH, water and small molecules on oxides, half of them on TiO₂. r²SCAN missed 14 measured shifts between two lines of one element in one sample by 0.30 eV on average, or 11% of their mean size (HSE06 by 0.31 eV and PBEsol by 0.29 eV), and by 1.1 at most, and had the right sign in 14 of the 14 of 0.2 eV or more. It missed 4 distances between lines of unlike elements by 0.34 eV on average, or 0.16% (HSE06 by 0.26 eV and PBEsol by 0.53 eV), and by 0.5 at most. That met our own marks. It had no case like this one, with such a species on this sort of substrate, so these values' errors may be larger. A transition metal's own line in a compound is less sure: r²SCAN missed 6 measured shifts of Ti, Cr, Fe and Co between gases by 0.45 eV on average, or 18% (HSE06 by 0.30 eV). The scale of Zr is set in a metallic crystal, and carries over to other materials less well. On such scales r²SCAN's binding energies of gases were off from measurements by -0.1 to +0.1 eV for Sn, -1.2 to -0.3 eV for Ti, -1.1 to -0.3 eV for Cr, +0.3 to +0.4 eV for Fe and +0.2 to +0.9 eV for Co (at most 0.3%), and no other element was tested. A distance between such a line and another element's has that error too, and shifts between like compounds should be surer. On the molecules by which we chose the PAW files, r²SCAN's shifts differed on average from those of all-electron PySCF, whose whole core relaxes, by 0.05 eV for Zr (2%; 4 molecules; 0.05 eV in the final-state part alone), 0.04 eV for N (1%; 8 molecules; 0.02 eV in the final-state part alone), 0.03 eV for O (2%; 8 molecules; 0.05 eV in the final-state part alone) and 0.05 eV for C (1%; 10 molecules; 0.03 eV in the final-state part alone). In tests on a few insulators and semiconductors, a line moved by 0.03 eV on average and 0.16 at most with the holes twice as far apart, at the same coverage (21 holes, in PBEsol); by 0.03 eV on average and 0.10 at most with a thicker slab (9 holes, in PBEsol); by 0.01 eV on average and 0.08 at most with a finer k-mesh (15 holes, in PBEsol); by 0.03 eV on average and 0.13 at most with a cutoff of 600 eV and exact projectors (9 holes, in r²SCAN). Between our thin slabs of one compound, the distance of the substrate's own lines from each other varies by up to about 0.4 eV (0.7 in SrTiO₃). No shift of a surface species from a free molecule was checked against measurements, and such a one also has the error of the face's vacuum level. The lines are for this coverage, and include the field of the species in the other cells. In three PBEsol tests outside metals, a quarter of the coverage moved a line by 0.14 to 0.37 eV, or 14 to 27% of the species' change to the vacuum level. A line also depends on its structure: bonds 0.02 Å shorter moved one molecule's Hf 4f by 0.22 eV.", "not_calculated": "The lines of 2 further sorts of atom in or beside the species.", "substrate": {"about": "Its own lines are of a hole on one atom near the clean slab's middle, which is only 5 Å under its outermost atoms, moved by their initial-state shifts to the mean of that element's atoms there.", "binding_energy_eV": {"Zr 3d5/2": {"r²SCAN": 186.1, "HSE06": 186.12, "PBEsol": 185.78}, "O 1s": {"r²SCAN": 534.66, "HSE06": 534.63, "PBEsol": 534.83}}, "standard_deviation_of_those_atoms'_levels_in_r²SCAN_eV": {"Zr": 0.05, "O": 0.22}, "electronic_permittivity_in_the_slab's_middle_in_r²SCAN": 4.9, "change_of_the_vacuum_level_from_the_clean_face's_in_r²SCAN_eV": -0.03}, "lines": [{"line": "Zr 3d5/2", "atom": "Zr1", "which_is": "Zr in C2H7NOZr, bonded to O and N, and to 3 O of the surface", "atoms_like_it_with_itself": 1, "bond_lengths_ang": {"O": [1.96], "N": [2.34], "surface O": [1.9, 2.05, 2.3]}, "height_over_the_clean_face's_outermost_heavy_atom_ang": 0.9, "binding_energy_eV": {"r²SCAN": 185.76, "HSE06": 185.74, "PBEsol": 185.47}, "shifts": [{"from": "the substrate's own line", "eV": {"r²SCAN": -0.35, "HSE06": -0.38, "PBEsol": -0.31}, "initial-state_part_in_r²SCAN_eV": -0.73, "final-state_part_in_r²SCAN_eV": 0.38}, {"from": "free Zr(NMe2)4's Zr bonded to 4 N", "eV": {"r²SCAN": 0.54, "HSE06": 0.52, "PBEsol": 0.54}, "initial-state_part_in_r²SCAN_eV": 1.03, "final-state_part_in_r²SCAN_eV": -0.49}], "in_r²SCAN": {"bader_charge_without_and_with_the_hole_e": [2.57, 2.62], "species'_gain_of_bader_electrons_with_the_hole": 0.61, "correction_for_the_hole's_images_already_included_eV": 2.54}}, {"line": "N 1s", "atom": "N2", "which_is": "N in C2H7NOZr, bonded to 2 C and Zr, and to Zr of the surface", "atoms_like_it_with_itself": 1, "bond_lengths_ang": {"C": [1.46, 1.47], "Zr": [2.34], "surface Zr": [2.32]}, "height_over_the_clean_face's_outermost_heavy_atom_ang": 1.0, "binding_energy_eV": {"r²SCAN": 402.18, "HSE06": 402.25, "PBEsol": 402.38}, "shifts": [{"from": "free Zr(NMe2)4's N bonded to 2 C and Zr", "eV": {"r²SCAN": -0.66, "HSE06": -0.62, "PBEsol": -0.63}, "initial-state_part_in_r²SCAN_eV": 0.35, "final-state_part_in_r²SCAN_eV": -1.01}], "in_r²SCAN": {"bader_charge_without_and_with_the_hole_e": [-1.28, -1.21], "species'_gain_of_bader_electrons_with_the_hole": 0.28, "correction_for_the_hole's_images_already_included_eV": 2.59}}, {"line": "O 1s", "atom": "O3", "which_is": "O in C2H7NOZr, bonded to H and Zr", "atoms_like_it_with_itself": 1, "bond_lengths_ang": {"H": [0.96], "Zr": [1.96]}, "height_over_the_clean_face's_outermost_heavy_atom_ang": 2.8, "binding_energy_eV": {"r²SCAN": 536.09, "HSE06": 536.05, "PBEsol": 536.15}, "shifts": [{"from": "the substrate's own line", "eV": {"r²SCAN": 1.43, "HSE06": 1.42, "PBEsol": 1.32}, "initial-state_part_in_r²SCAN_eV": 0.0, "final-state_part_in_r²SCAN_eV": 1.43}, {"from": "free H2O's O bonded to 2 H", "eV": {"r²SCAN": -3.81, "HSE06": -3.85, "PBEsol": -3.75}, "initial-state_part_in_r²SCAN_eV": -0.78, "final-state_part_in_r²SCAN_eV": -3.03}], "in_r²SCAN": {"bader_charge_without_and_with_the_hole_e": [-1.3, -0.77], "species'_gain_of_bader_electrons_with_the_hole": 0.28, "correction_for_the_hole's_images_already_included_eV": 2.83}}, {"line": "C 1s", "atom": "C4", "which_is": "C in C2H7NOZr, bonded to 3 H and N", "atoms_like_it_with_itself": 2, "bond_lengths_ang": {"H": [1.09, 1.1, 1.1], "N": [1.47]}, "height_over_the_clean_face's_outermost_heavy_atom_ang": 1.8, "binding_energy_eV": {"r²SCAN": 289.71, "HSE06": 289.72, "PBEsol": 289.69}, "shifts": [{"from": "free Zr(NMe2)4's C bonded to 3 H and N (the mean of 8 such atoms, at 290.89 eV in r²SCAN, which lie from 290.81 to 290.98)", "eV": {"r²SCAN": -1.18, "HSE06": -1.2, "PBEsol": -1.18}, "initial-state_part_in_r²SCAN_eV": -0.15, "final-state_part_in_r²SCAN_eV": -1.03}], "in_r²SCAN": {"bader_charge_without_and_with_the_hole_e": [0.29, -0.8], "species'_gain_of_bader_electrons_with_the_hole": 0.18, "range_of_the_like_atoms'_initial-state_shifts_from_this_one_eV": [0.0, 0.17], "correction_for_the_hole's_images_already_included_eV": 2.7}}, {"line": "O 1s", "atom": "O5", "which_is": "surface O bonded to H and Zr, and to Zr of the species", "atoms_like_it_with_itself": 1, "bond_lengths_ang": {"H": [0.96], "Zr": [2.25], "species Zr": [2.3]}, "height_over_the_clean_face's_outermost_heavy_atom_ang": 0.2, "binding_energy_eV": {"r²SCAN": 536.14, "HSE06": 536.12, "PBEsol": 536.15}, "shifts": [{"from": "the substrate's own line", "eV": {"r²SCAN": 1.48, "HSE06": 1.49, "PBEsol": 1.32}, "initial-state_part_in_r²SCAN_eV": 0.45, "final-state_part_in_r²SCAN_eV": 1.03}], "in_r²SCAN": {"bader_charge_without_and_with_the_hole_e": [-1.31, -0.83], "correction_for_the_hole's_images_already_included_eV": 2.45}}, {"line": "Zr 3d5/2", "atom": "Zr6", "which_is": "surface Zr bonded to 6 O, and to N of the species", "atoms_like_it_with_itself": 1, "bond_lengths_ang": {"O": [2.09, 2.15, 2.19, 2.22, 2.23, 2.27], "species N": [2.32]}, "height_over_the_clean_face's_outermost_heavy_atom_ang": -1.2, "binding_energy_eV": {"r²SCAN": 186.11, "HSE06": 186.13, "PBEsol": 185.8}, "shifts": [{"from": "the substrate's own line", "eV": {"r²SCAN": 0.0, "HSE06": 0.0, "PBEsol": 0.01}, "initial-state_part_in_r²SCAN_eV": 0.04, "final-state_part_in_r²SCAN_eV": -0.04}], "in_r²SCAN": {"bader_charge_without_and_with_the_hole_e": [2.65, 2.66], "correction_for_the_hole's_images_already_included_eV": 2.34}}, {"line": "O 1s", "atom": "O7", "which_is": "surface O bonded to 2 Zr, and to Zr of the species", "atoms_like_it_with_itself": 1, "bond_lengths_ang": {"Zr": [2.03, 2.23], "species Zr": [2.05]}, "height_over_the_clean_face's_outermost_heavy_atom_ang": -0.4, "binding_energy_eV": {"r²SCAN": 534.24, "HSE06": 534.23, "PBEsol": 534.42}, "shifts": [{"from": "the substrate's own line", "eV": {"r²SCAN": -0.42, "HSE06": -0.4, "PBEsol": -0.41}, "initial-state_part_in_r²SCAN_eV": -0.51, "final-state_part_in_r²SCAN_eV": 0.09}], "in_r²SCAN": {"bader_charge_without_and_with_the_hole_e": [-1.3, -0.8], "correction_for_the_hole's_images_already_included_eV": 2.39}}, {"line": "O 1s", "atom": "O8", "which_is": "surface O bonded to Zr, and to Zr of the species", "atoms_like_it_with_itself": 1, "bond_lengths_ang": {"Zr": [2.05], "species Zr": [1.9]}, "height_over_the_clean_face's_outermost_heavy_atom_ang": 0.6, "binding_energy_eV": {"r²SCAN": 533.82, "HSE06": 533.75, "PBEsol": 534.01}, "shifts": [{"from": "the substrate's own line", "eV": {"r²SCAN": -0.84, "HSE06": -0.88, "PBEsol": -0.82}, "initial-state_part_in_r²SCAN_eV": -0.94, "final-state_part_in_r²SCAN_eV": 0.1}], "in_r²SCAN": {"bader_charge_without_and_with_the_hole_e": [-1.22, -0.74], "correction_for_the_hole's_images_already_included_eV": 2.48}}], "agreement_of_the_functionals": {"shifts_whose_sign_they_agree_on": 9, "shifts_whose_sign_they_disagree_on": 0, "other_shifts_within_0.1_eV_of_zero_in_one_or_more": 1, "their_mean_span": "0.06 eV, or 6% of the shifts' mean size"}, "clean_face's_top_atoms'_binding_energies_in_r²SCAN_eV": ["O bonded to H and 2 Zr, 0.0 Å deep: 535.68", "O bonded to H and 2 Zr, 0.3 Å deep: 536.22", "Zr bonded to 7 O, 1.2 Å deep: 186.55", "O bonded to 3 Zr, 1.2 Å deep: 534.07", "Zr bonded to 6 O, 1.7 Å deep: 185.88", "O bonded to 4 Zr, 2.6 Å deep: 534.58", "Zr bonded to 7 O, 2.0 Å deep: 186.24", "O bonded to 3 Zr, 1.8 Å deep: 534.34", "O bonded to 3 Zr, 2.8 Å deep: 534.17"], "structure": {"about": "In Å, with z along the outward normal. The atoms with lines are numbered, and the rest of the species and the slab's nearest atoms follow.", "cell_ang": [[11.97, 0.0, 0.0], [-4.981, 11.115, 0.0], [0.0, 0.0, 24.0]], "atoms": ["Zr1 0.00 0.00 0.00", "N2 -1.34 1.92 0.12", "O3 0.64 0.06 1.86", "C4 -0.67 2.96 0.91", "O5 1.57 -1.54 -0.69", "Zr6 -1.09 2.46 -2.13", "O7 0.70 1.40 -1.33", "O8 -1.37 -1.26 -0.36", "C -2.71 1.78 0.60", "H -3.20 0.92 0.13", "H -3.31 2.69 0.41", "H -2.74 1.61 1.69", "H 0.35 3.10 0.56", "H -1.19 3.93 0.81", "H -0.64 2.70 1.97", "H 0.47 -0.40 2.68", "H 2.18 -1.85 -0.01", "Zr 1.67 0.64 -2.93", "Zr -1.71 -1.55 -2.35", "O -0.06 1.73 -3.79", "O 0.29 4.12 -2.11", "O -2.22 0.59 -2.10", "O -2.22 4.34 -1.76", "Zr 1.44 -2.72 -2.59", "O -2.89 2.59 -3.50", "O 0.27 -0.92 -2.77", "O -1.48 7.92 -1.88", "O -2.94 -3.17 -1.84", "O 2.59 2.60 -3.26", "O -0.44 -3.39 -2.20", "O 3.51 0.55 -1.85", "O 2.75 -1.23 -3.49", "Zr -4.11 0.93 -2.81", "Zr 4.52 -1.30 -2.27", "H 6.72 -1.66 -0.71", "O -5.21 2.72 -2.46", "Zr -0.98 5.89 -2.51", "O -5.16 5.18 -1.16", "H -4.67 5.76 -0.57", "Zr -4.01 4.36 -2.87"]}, "run_times": ["the ground state of a slab in VASP, in PBEsol and then r²SCAN and then HSE06, with its answer to a field (136 atoms): 2,164 s on 16 vCPUs (AMD EPYC).", "a core hole of a slab in VASP, in PBEsol and then r²SCAN and then HSE06, 8 runs (136 atoms): 1,517 to 2,744 s each on 16 vCPUs (AMD EPYC, Intel Xeon)."]}